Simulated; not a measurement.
{"material": "amorphous Al₃₇Si₃₇Hf₂₆ oxide", "family": "amorphous high-κ oxides", "design": {"base": "Hf", "second": "Si", "second_percent": 37, "third": "Al", "third_percent": 37, "fourth": null, "fourth_percent": 0, "nitrogen": 0}, "nominal_atomic_percent": {"Al": 13.14, "Hf": 9.24, "O": 64.48, "Si": 13.14}, "method": "One cell of this glass, which learned potentials quenched from the melt and DFT then relaxed. One cell's values scatter about the glass's. Springs kept the hot anions from pairing. So fast a quench leaves more disorder than a real glass has, and the composition may really crystallise or unmix. VASP then calculated the cells in r²SCAN+rVV10 at one k-point, without spin. A cell counts as relaxed if no force is over 0.15 eV/Å. A learned potential proposes how the ions follow a strain or a field, and directions in which it slides are pinned. That can leave one cell's modulus a fifth too high. The moduli are Voigt's averages, an upper bound. Neighbours are counted within 1.32 times the cation's usual distance to its three nearest anions, and their means are over the cations. The mean bond length averages each kind of bond's median. The formation energy is from the elements' crystals and molecules, whose runs had their own cutoff and k-meshes, with no correction. The electrons' responses are plain r²SCAN's. The spectrum is of independent electrons on a finer mesh, with the empty bands raised by HSE06's shift. Tauc's line is fitted where α is 30,000 to 200,000 per cm, and no gap is given where it ends well below the cells' lowest transitions. The index is at 633 nm, from ε∞ in a finite field, with that spectrum's dispersion.", "check_against_measurements": {"summary": "Against measurements on dense films and bulk glasses of oxides and oxynitrides, this method's mean error, and its root-mean-square error in a change, were: density 1% low and 5% (45 cases); Young's modulus 18% low and 21% (29 cases); index 1% high and 3% (34 cases); dielectric constant κ 3% low and 37% (76 cases); Tauc gap 13% low and 23% (31 cases, and 1 with no value). Over amorphous materials of all sorts, they were 1% high and 2% for 50 bond lengths, and 1% high and 13% for 53 coordination numbers. No formation energy or thermal conductivity was compared.", "properties": {"density": {"bar": "met", "least_change_taken_as_resolved": "12%"}, "Young's modulus": {"bar": "missed, with an error in a change of 21% (23% among films), against a bar of 11% and 64% for predicting no change", "least_change_taken_as_resolved": "26%"}, "refractive index": {"bar": "missed, with an error in a change of 4.1% among films, against a bar of 3.5% and 19% for predicting no change", "least_change_taken_as_resolved": "7%"}, "dielectric constant κ": {"bar": "missed, with an error in a change of 37% (45% among films), against a bar of 15% and 90% for predicting no change", "least_change_taken_as_resolved": "57%"}, "Tauc gap": {"bar": "missed, with an error in a change of 23%, against a bar of 9% and 39% for predicting no change", "least_change_taken_as_resolved": "26%"}, "mean bond length": {"bar": "missed, with an error in a change of 2.7% among films, against a bar of 2% and 22% for predicting no change", "least_change_taken_as_resolved": "4%"}, "mean coordination number": {"bar": "missed, with an error in a change of 13% (15% among films), against a bar of 10% and 69% for predicting no change", "least_change_taken_as_resolved": "17%"}}}, "atoms_in_the_cell": {"Al": 12, "Hf": 9, "O": 62, "Si": 13}, "density_g_per_cm3": 4.481, "mean_coordination": 4.588, "mean_bond_length_angstrom": 1.824, "formation_energy_ev_per_atom": -3.208, "static_dielectric_constant": 8.671, "refractive_index": 1.704, "tauc_gap_ev": 5.865, "electronic_dielectric_constant": 2.853, "hse06_gap_between_levels_at_gamma_ev": 6.03, "failures": ["It gave no elastic constants. They came out unstable, which this method's noise can cause."], "structure_from_the_learned_potential": {"cubic_cell_side_angstrom": 10.678, "positions_angstrom": {"Al": [[2.123, 6.47, 9.246], [7.315, 0.516, 6.837], [1.939, 3.744, 9.784], [5.287, 5.561, 1.067], [2.763, 0.395, 3.543], [6.662, 4.822, 9.258], [8.058, 7.006, 4.673], [4.71, 7.593, 10.029], [8.178, 6.849, 0.43], [2.589, 2.797, 5.544], [3.201, 9.676, 8.755], [6.335, 9.706, 9.574]], "Hf": [[0.273, 1.787, 1.268], [7.035, 7.842, 7.252], [1.4, 9.46, 0.974], [4.98, 8.577, 2.391], [4.552, 1.666, 8.369], [9.834, 4.567, 9.899], [7.111, 2.185, 0.516], [8.351, 10.287, 1.53], [5.389, 1.462, 3.721]], "O": [[6.254, 1.696, 7.502], [8.679, 6.871, 3.085], [7.084, 9.751, 7.847], [6.148, 7.91, 9.067], [5.57, 3.814, 1.17], [7.273, 0.301, 10.453], [1.172, 7.629, 4.317], [5.061, 1.98, 10.337], [8.097, 4.019, 5.865], [9.546, 8.984, 8.515], [5.164, 4.204, 8.605], [0.811, 7.168, 8.295], [0.313, 2.908, 10.264], [9.175, 6.651, 9.613], [2.685, 4.918, 8.481], [8.968, 1.932, 1.248], [2.324, 10.165, 10.177], [10.289, 10.463, 0.952], [4.345, 10.268, 3.359], [3.281, 7.911, 9.027], [2.025, 4.18, 4.718], [9.67, 4.55, 7.931], [4.127, 1.925, 2.199], [0.416, 8.046, 10.661], [5.476, 6.69, 2.32], [4.817, 10.384, 8.942], [6.744, 1.193, 2.238], [4.08, 5.848, 6.547], [9.03, 0.384, 6.755], [0.454, 0.36, 8.287], [5.162, 8.933, 0.448], [7.834, 3.645, 9.878], [0.189, 9.178, 6.339], [5.95, 3.232, 4.453], [0.938, 3.179, 2.468], [6.697, 5.934, 10.668], [1.033, 5.295, 10.155], [2.088, 5.718, 2.673], [1.281, 2.089, 6.435], [8.816, 6.607, 6.254], [2.398, 2.263, 8.864], [2.97, 3.518, 0.46], [10.432, 5.08, 3.602], [7.978, 4.276, 3.189], [3.465, 1.645, 4.595], [8.083, 8.534, 0.681], [4.029, 6.137, 10.656], [2.954, 0.302, 7.532], [2.698, 8.236, 6.355], [2.707, 8.247, 2.144], [6.782, 0.342, 5.081], [1.829, 10.117, 4.605], [7.796, 8.631, 5.307], [6.789, 9.259, 2.989], [1.728, 0.519, 2.107], [7.256, 5.695, 7.85], [6.701, 5.897, 4.817], [9.16, 5.406, 1.108], [8.946, 10.352, 3.484], [3.77, 7.266, 4.243], [5.348, 8.033, 6.303], [3.819, 3.178, 6.794]], "Si": [[1.453, 8.832, 5.423], [3.971, 7.329, 5.882], [2.377, 7.153, 3.334], [9.111, 5.352, 2.745], [7.632, 9.873, 4.255], [1.65, 1.3, 7.754], [7.092, 4.338, 4.584], [10.357, 7.758, 9.242], [3.983, 4.601, 7.553], [10.107, 10.104, 7.429], [8.555, 5.138, 6.944], [1.243, 4.477, 3.372], [4.285, 2.787, 0.89]]}}, "structure_relaxed_by_dft": {"cubic_cell_side_angstrom": 10.68, "positions_angstrom": {"Al": [[2.124, 6.471, 9.252], [7.307, 0.528, 6.837], [1.934, 3.75, 9.796], [5.285, 5.556, 1.08], [2.782, 0.404, 3.521], [6.659, 4.83, 9.255], [8.05, 7.014, 4.675], [4.723, 7.58, 10.031], [8.169, 6.854, 0.414], [2.582, 2.793, 5.55], [3.2, 9.665, 8.754], [6.33, 9.713, 9.582]], "Hf": [[0.276, 1.781, 1.259], [7.085, 7.861, 7.269], [1.4, 9.45, 0.979], [4.987, 8.58, 2.391], [4.539, 1.662, 8.373], [9.823, 4.553, 9.908], [7.102, 2.197, 0.53], [8.353, 10.298, 1.523], [5.4, 1.451, 3.739]], "O": [[6.247, 1.705, 7.509], [8.675, 6.88, 3.087], [7.075, 9.775, 7.857], [6.16, 7.913, 9.068], [5.562, 3.808, 1.183], [7.257, 0.309, 10.464], [1.188, 7.628, 4.326], [5.058, 1.986, 10.336], [8.107, 4.021, 5.857], [9.523, 8.962, 8.484], [5.163, 4.212, 8.609], [0.821, 7.176, 8.295], [0.314, 2.905, 10.258], [9.169, 6.643, 9.604], [2.686, 4.915, 8.495], [8.971, 1.929, 1.225], [2.314, 10.149, 10.17], [10.294, 10.459, 0.965], [4.36, 10.261, 3.373], [3.297, 7.901, 9.022], [2.009, 4.171, 4.721], [9.677, 4.552, 7.937], [4.136, 1.894, 2.202], [0.393, 8.057, 10.662], [5.477, 6.694, 2.326], [4.809, 10.39, 8.946], [6.758, 1.207, 2.255], [4.069, 5.855, 6.553], [9.022, 0.379, 6.74], [0.428, 0.363, 8.303], [5.161, 8.931, 0.445], [7.829, 3.661, 9.896], [0.213, 9.195, 6.343], [5.946, 3.228, 4.462], [0.932, 3.182, 2.455], [6.685, 5.936, 10.67], [1.026, 5.301, 10.159], [2.094, 5.715, 2.677], [1.276, 2.087, 6.447], [8.823, 6.612, 6.252], [2.393, 2.263, 8.874], [2.958, 3.503, 0.475], [10.428, 5.085, 3.592], [7.97, 4.279, 3.178], [3.465, 1.651, 4.592], [8.08, 8.54, 0.672], [4.024, 6.134, 10.669], [2.938, 0.294, 7.539], [2.728, 8.264, 6.351], [2.716, 8.244, 2.143], [6.779, 0.343, 5.083], [1.845, 10.123, 4.581], [7.813, 8.645, 5.315], [6.796, 9.267, 2.994], [1.745, 0.517, 2.085], [7.265, 5.698, 7.851], [6.703, 5.896, 4.816], [9.157, 5.416, 1.1], [8.957, 10.37, 3.483], [3.785, 7.263, 4.246], [5.389, 8.02, 6.306], [3.809, 3.178, 6.8]], "Si": [[1.474, 8.847, 5.419], [3.999, 7.34, 5.888], [2.39, 7.15, 3.339], [9.105, 5.36, 2.738], [7.646, 9.883, 4.258], [1.634, 1.296, 7.77], [7.09, 4.335, 4.582], [10.351, 7.753, 9.235], [3.98, 4.604, 7.557], [10.1, 10.105, 7.421], [8.564, 5.139, 6.942], [1.236, 4.477, 3.37], [4.277, 2.772, 0.899]]}}, "run_times": ["melt and quench on the learned potential PET-MAD-S 1.6 (with VASP's single points, to correct its pressure), 6 runs (96 to 101 atoms): 3,036 to 5,964 s each on 4 vCPUs (AMD EPYC, Intel Xeon).", "r²SCAN+rVV10 relaxation in VASP, 6 runs (96 to 101 atoms): 187 to 845 s each on 16 vCPUs (AMD EPYC, Intel Xeon).", "r²SCAN response to a field in VASP, 4 runs (96 to 101 atoms): 838 to 1,474 s each on 16 vCPUs (AMD EPYC, Intel Xeon).", "r²SCAN+rVV10 force constants in VASP, 4 runs (96 to 101 atoms): 490 to 913 s each on 16 vCPUs (AMD EPYC, Intel Xeon).", "r²SCAN+rVV10 elastic constants in VASP, 5 runs (96 to 101 atoms): 483 to 1,029 s each on 16 vCPUs (AMD EPYC, Intel Xeon).", "HSE06 levels in VASP, 4 runs (96 to 101 atoms): 103 to 145 s each on 16 vCPUs (AMD EPYC, Intel Xeon).", "r²SCAN optical spectrum in VASP, 4 runs (96 to 101 atoms): 536 to 600 s each on 16 vCPUs (AMD EPYC, Intel Xeon).", "r²SCAN+rVV10 elastic constants in VASP, with no result: 997 s on 16 vCPUs (AMD EPYC).", "r²SCAN response to a field in VASP (again, by damped steps, as the Born charges had missed their sum rule) (99 atoms): 1,184 s on 16 vCPUs (AMD EPYC)."]}